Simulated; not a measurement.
{"formula": "SrP8N14", "space_group": "Cmcm", "property": "large polarons", "method": {"name": "r²SCAN, by Fröhlich's model and Feynman's solution of it, from the band masses, the Born charges and the vibrations at Γ", "program": "dft", "known_error": "In our tests on six simple semiconductors and halides, the electrons' coupling lay within 20% of the value that follows from measurements in five (listed by Devreese, arXiv:cond-mat/0004497) and was half of it in CuCl (whose measured phonon we took from memory), and holes, edges of d or f bands and compounds of Pb, Bi or Po weren't tested."}, "notes": ["Masses are in electron masses, at the polar phonons' energy from each band edge, and α is the Fröhlich coupling. The model leaves out short-range forces, which can trap a carrier whatever its α.", "The remaining notes are on the crystal's structure and ground state.", "The gap in r²SCAN is typically 20 to 30% too narrow, by our tests."], "structure": {"cell": {"a": 8.62, "b": 5.121, "c": 24.476}, "sites": [["Sr", "4a", 0, 0, 0], ["P", "16h", 0.1658, 0.2185, 0.1889], ["P", "16h", 0.1728, 0.4739, 0.5895], ["N", "8f", 0, 0.1247, 0.1706], ["N", "8f", 0, 0.3811, 0.5759], ["N", "8g", 0.2072, 0.2499, 0.25], ["N", "16h", 0.207, 0.2387, 0.0658], ["N", "16h", 0.2069, 0.4928, 0.6587]], "relaxed_in": "r²SCAN", "starting_structure": "a calculated one from the Open Quantum Materials Database"}, "values": {"electron_frohlich_coupling": 2.03, "electron_polaron_binding_meV": 169, "electron_polaron_mass_m_e": 1.6, "hole_frohlich_coupling": 3.35, "hole_polaron_binding_meV": 280, "hole_polaron_mass_m_e": 9.0, "mean_longitudinal_polar_phonon_meV": 80}, "ground_state": {"method": "r²SCAN", "program": "dft", "energy_above_hull_meV_per_atom": 0, "magnetic_order": "none"}, "notes_on_the_results": {"notes": ["ε∞ is 3.89 and ε₀ is 8.73, and 1/ε∞ − 1/ε₀, as a mean over directions, is 0.142. The longitudinal polar modes that screen most lie between 19 and 168 meV. One mean stands for them only roughly.", "Electrons, at Γ: the conductivity mass is 0.98, and α uses ⟨√m⟩² = 1.0. Summed over the polar modes, α is 2.03, and with a mean phonon of 81 meV the length √(ħ/2mω) is 6.8 Å. The polaron is bound by 169 meV, and its mass is 1.6. With the band's anisotropy, the coupling adds to the polaron's mass, to first order, as α = 2.40 would in a round band. By direction and band, the masses run from about 0.41 to 1.9 or more, so one mass stands for them only roughly.", "Holes, at Γ: the conductivity mass is 4.0, and α uses ⟨√m⟩² = 2.7. Summed over the polar modes, α is 3.35, and with a mean phonon of 80 meV the length √(ħ/2mω) is 4.2 Å. The polaron is bound by 280 meV, and its mass is 9.0. With the band's anisotropy, the coupling adds to the polaron's mass, to first order, as α = 3.71 would in a round band. By direction and band, the masses run from about 1.6 to 6.6 or more, so one mass stands for them only roughly. So heavy a carrier, with so short a length, may really be a small polaron, which this model doesn't describe. The band is no ellipsoid, and by a rough estimate its warping could change the polaron's mass by a tenth to a fifth.", "Each band within 0.12 eV of an edge is calculated out to 0.4 Å⁻¹ from it, and interpolated smoothly between the calculated directions. The conductivity mass is from the carriers' mean squared speed in those bands, by Boltzmann's weights. Their kT is set to two fifths of the phonons' energy, so that a parabolic band's current would be carried at that energy.", "For the coupling and the range of masses, a band is taken as a parabola in each direction, which understates α and the polaron's mass where it flattens further out. Where it doesn't reach the phonons' energy, the parabola is fitted where it comes nearest to that, and is rough. In the coupling, a split-off band counts by its Boltzmann factor at 300 K, or is left out if it's over 0.04 eV away and flat in some direction. A polaron's mass is the conductivity mass times the factor that Feynman's whole solution gives for the ellipsoid that best fits its band."]}, "run_times": {"this_property": ["r²SCAN DFPT Γ-point phonons, permittivity and Born charges with their ground state (46 atoms, 21 k-points, further k-points of its own for the field's response): 3.3 min on 16 vCPUs (Intel Xeon).", "r²SCAN single point with band energies, 2 runs (46 atoms, 21 k-points): 17 s (bands at 7 k-points) and 31 s (bands at 56 k-points) on 16 vCPUs (Intel Xeon).", "r²SCAN single point with band energies (46 atoms, 21 k-points, bands at 169 k-points): 96 s on 16 vCPUs (Intel Xeon).", "Together these used 92 vCPU-minutes."]}}